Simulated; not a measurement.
{"formula": "Pt5Sn2", "space_group": "P4/mmm", "property": "optical response and colour of a metal", "method": {"name": "r²SCAN", "program": "dft", "known_error": "In our tests on 21 metals, its reflectance near 633 nm missed the measured one by 4 percentage points in the median, but by 19 to 28 in copper, TiN and AuAl₂, and in an earlier test by 38 in VN."}, "notes": ["The spectrum is that of independent particles, without local fields or spin–orbit coupling. The free electrons' damping isn't calculated, but taken as 0.1 eV. The transitions between bands are smeared by 0.1 eV, and their lifetimes, which would smooth peaks and dips, are left out.", "A reflectance is a flat surface's at normal incidence, and the colour is that of its mirror reflection in daylight. They and ε are means over polarisations. The film is free-standing and has that mean ε, and the sunlight is AM1.5G. The sphere is far smaller than the wavelength, and a value for a range is a mean over photon energy.", "The lowest plasmon is taken as the first energy at which ε₁ rises through zero with an ε₂ under 2, or under 5 if that zero is sharp. The strongest peak of energy loss can lie far higher. Over 8 eV ε₁ often grazes zero, so the plasmon can be many eV wide, and another zero could have counted. Its energy hasn't been tested against measurement."], "structure": {"cell": {"a": 4.023, "c": 7.595}, "sites": [["Pt", "1a", 0, 0, 0], ["Pt", "4i", 0, 0.5, 0.2622], ["Sn", "1b", 0, 0, 0.5], ["Sn", "1c", 0.5, 0.5, 0]], "relaxed_in": "r²SCAN", "starting_structure": "a calculated one from the Open Quantum Materials Database"}, "values": {"unscreened_plasma_energy_of_free_electrons_eV": 3.02, "least_unscreened_plasma_energy_over_polarisations_eV": 2.88, "polarisation_of_plasmon_and_onset": "along c", "lowest_plasmon_eV": 20.04, "interband_onset_eV": null, "reflectance_percent": {"450 nm": 62, "550 nm": 61, "633 nm": 64, "650 nm": 64}, "permittivity_at_633_nm": {"ε1": -6.0, "ε2": 30}, "interband_ε2": {"0.5 eV": 18, "0.75 eV": 38, "1 eV": 49, "1.25 eV": 54, "1.5 eV": 52, "2 eV": 29, "3 eV": 14, "5 eV": 7.0}, "plasmonic_quality_−ε1/ε2_at_633_nm": 0.2, "colour_CIELAB": {"L*": 83, "a*": 3, "b*": -1, "C*": 3}, "sunlight_absorbed_by_an_opaque_piece_percent": 37, "daylight_through_a_10_nm_film_percent": 17, "width_of_hyperbolic_range_eV": 0.0, "absorption_of_a_small_sphere_in_water_um2_per_um3": {"400 to 700 nm": 13, "700 to 1350 nm": 2.5}, "mean_interband_ε2_from_800_to_2500_nm": 46}, "ground_state": {"method": "r²SCAN", "program": "dft", "energy_above_hull_meV_per_atom": 34, "magnetic_order": "none"}, "notes_on_the_results": {"notes": ["The free electrons' plasma energy is 3.02 eV (2.9 across c and 3.3 along c). The plasmon is given for light polarised along c, where the crystal conducts best. That polarisation's ε₁ first rises through zero at 0.37 eV, but with an ε₂ of 34 that is too damped to count as a plasmon. The lowest zero that is sharp, or has little loss, is the plasmon at 20.04 eV.", "Up to 8 eV, the mean ε₂ of the transitions between bands has a local peak of 60 at 1.4 eV. For light polarised along c, the ε₂ of the transitions between bands is already over 1 at 0.3 eV, the lowest energy that is looked at, so no onset is given. A clear window, in which it stays under 1 just above the plasmon, is looked for only where the plasmon lies under 5 eV.", "At 633 nm, depending on the polarisation, it reflects 62% across c and 67% along c, a contrast of 5 points.", "The absorption of a small sphere of it in water has no strong, clear peak between 0.5 and 5 eV, but rises to 59 μm² per μm³ by 5 eV. The sphere's plasmon needs ε₁ near −3.5 and a small ε₂.", "From 1.37 eV to 1.68 eV, ε₁ is negative for one polarisation and positive for another, and that is the widest of several such stretches. But to count as hyperbolic it has to be larger in size than ε₂ in both, and no such range is 0.05 eV wide. Within that stretch it comes nearest at 1.44 eV, where ε is 11 + 53i across c and −14 + 68i along c."]}, "run_times": {"this_property": ["r²SCAN single point with independent-particle optics (7 atoms, 486 k-points, 123 bands, k·p interpolation between the k-points): 1.8 min on 4 vCPUs (AMD EPYC)."]}}